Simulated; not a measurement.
{"formula": "Ba4LaPt3O12", "space_group": "C2/m", "property": "relaxed structure and formation energy", "method": {"name": "r²SCAN", "program": "our DFT code", "known_error": "On oxides and halides in our tests, it missed measured formation enthalpies by 0.07 eV per atom and volumes by 1% on average. Its competing phases and elements may have used one too. Put on one zero, their energies agreed within 0.13 meV per atom in nine of ten, but about one magnetic run in fifty ended in another state."}, "notes": ["A learned potential took the relaxation's first steps, and DFT finished it. No distortion of lower symmetry was looked for, except any that an order of spins or orbitals brings, so the crystal may be unstable against one.", "The values with spin–orbit coupling rest on a further run, with no atom moved and the spins started along c. All the others leave it out. In our tests on six compounds, our DFT code and VASP differed by 0.01 eV per atom on average in the coupling's effect on the formation energy.", "The hull is built from a list of measured and predicted phases of these elements, in the same method. Most of those were relaxed by a learned potential and then loosely by DFT, which in a few left the potential's cell as it was.", "In our tests the cohesive energies of 22 transition metals missed by 0.4 eV per atom on average, and a compound carries its elements' errors in proportion.", "The states at the Fermi level are averaged over about 0.1 eV.", "A label such as Ba1 counts that element's sites, in the structure's order.", "The formation energy is relative to bcc Ba, double hcp La, fcc Pt and O₂ molecules.", "Our list of phases has no other structure of this formula, so none was compared.", "Without a U, r²SCAN can turn an insulating oxide or halide with moments into a metal.", "r²SCAN can give a metal moments that are too large, or that the real one lacks, and can choose the wrong order."], "caution": "Some of these results are doubtful; see the notes after them.", "values": {"formation_energy_eV_per_atom": -2.071, "energy_above_hull_meV_per_atom": 6, "cohesive_energy_eV_per_atom": 5.23, "band_gap_eV": 0.0, "states_at_fermi_level_per_eV_per_atom": 0.41, "unenhanced_sommerfeld_coefficient_mJ_per_K2_per_mol_of_atoms": 0.98, "density_g_per_cm3": 7.74, "volume_Å3_per_atom": 15.73, "magnetic_order": "ferromagnetic", "kind_of_order_is_decided_in_this_method": false, "net_moment_μB_per_formula_unit": 0.97, "formation_energy_with_spin_orbit_eV_per_atom": -2.094, "band_gap_with_spin_orbit_eV": 0.0, "states_at_fermi_level_with_spin_orbit_per_eV_per_atom": 0.36, "dimensions_of_bonding": 3, "is_polar": false, "nearest_neighbours_Å": {"Pt–O": 1.97, "La–O": 2.32, "Ba–O": 2.72}, "neighbours": {"Ba1": "11 O (9 at 2.72 to 3.05 and 2 at 3.53 Å) and 3 Pt (1 at 3.46 and 2 at 3.55 Å) [1 more O at 3.84 Å]", "Ba2": "9 O at 2.78 to 3.15 Å [3 more O at 3.48 to 3.57 Å]", "La": "6 O (4 at 2.32 and 2 at 2.35 Å) [LaO₆ octahedron, angles 84 to 96°]", "Pt1 and Pt2": "6 O at 1.97 to 2.06 Å [PtO₆ octahedron, angles 79 to 100°]", "O1": "1 Pt at 1.97 Å, 1 La at 2.35 Å and 3 Ba (1 at 2.83 and 2 at 3.02 Å)", "O2": "2 Pt at 2.02 and 2.05 Å (85° apart) and 3 Ba (1 at 2.72 and 2 at 2.97 Å)", "O3": "1 Pt at 1.97 Å, 1 La at 2.32 Å and 3 Ba (1 at 2.78, 1 at 2.80 and 1 at 3.15 Å)", "O4": "2 Pt at 2.04 and 2.06 Å (85° apart) and 4 Ba (3 at 2.80 to 3.05 and 1 at 3.53 Å)"}, "shortest_distances_of_other_pairs_Å": {"Pt–Pt": 2.75, "Ba–La": 3.74, "Ba–Ba": 3.88}, "lowest_mixture_of_other_formulas": [{"formula": "BaPtO3", "space_group": "P6_3cm", "share_of_atoms": 0.5, "formation_energy_eV_per_atom": -1.738, "structure_is_by_analogy": true}, {"formula": "Ba2LaPtO6", "space_group": "Fm-3m", "share_of_atoms": 0.5, "formation_energy_eV_per_atom": -2.417, "structure_is_by_analogy": true}], "energy_above_that_mixture_meV_per_atom": 6}, "structure": {"cell": {"a": 10.289, "b": 5.899, "c": 11.333, "beta": 113.87}, "sites": [["Ba", "4i", 0.1325, 0, 0.3771], ["Ba", "4i", 0.2673, 0, 0.8532], ["La", "2a", 0, 0, 0], ["Pt", "2d", 0, 0.5, 0.5], ["Pt", "4i", 0.4392, 0, 0.2399], ["O", "4i", 0.2497, 0, 0.0961], ["O", "4i", 0.3737, 0, 0.598], ["O", "8j", 0.0026, 0.2626, 0.1536], ["O", "8j", 0.1094, 0.2786, 0.6439]], "relaxed_in": "r²SCAN", "before_relaxation": {"source": "a guess, made by putting other elements into another crystal's structure, and relaxing or resizing it with learned potentials", "space_group": "C2/m", "cell": {"a": 10.284, "b": 5.905, "c": 11.293, "beta": 113.46}, "sites": [["Ba", "4i", 0.1325, 0, 0.3764], ["Ba", "4i", 0.2699, 0, 0.8568], ["La", "2a", 0, 0, 0], ["Pt", "2d", 0, 0.5, 0.5], ["Pt", "4i", 0.438, 0, 0.2405], ["O", "4i", 0.2489, 0, 0.0979], ["O", "4i", 0.3743, 0, 0.5988], ["O", "8j", 0.0006, 0.2642, 0.1529], ["O", "8j", 0.1103, 0.2784, 0.6421]]}}, "notes_on_the_results": {"notes": ["Through its 11 O, Ba1 shares faces with 4 Ba and 5 Pt, edges with 3 Ba, 1 La and 1 Pt, and corners with 6 Ba and 3 Pt. Through its 9 O, Ba2 shares faces with 1 Ba, 1 La and 2 Pt, edges with 5 Ba, 2 La and 1 Pt, and corners with 6 Ba and 3 Pt. Through its 6 O, La shares faces with 2 Ba, edges with 6 Ba, and corners with 6 Pt. Through its 6 O, Pt1 shares faces with 6 Ba and 2 Pt, and corners with 4 Ba. Through its 6 O, Pt2 shares faces with 4 Ba and 1 Pt, edges with 2 Ba, and corners with 4 Ba and 3 La.", "The relaxed crystal is itself among the listed phases, one built by analogy with a form of Ba₄NdIr₃O₁₂.", "The magnetic order is undecided, since a rougher run with opposed spins, which are slight within the atomic spheres, ended near or below parallel spins and wasn't followed up.", "Its Fermi level lies about 0.2 eV below a gap of about 2.3 eV, with 1 hole between them for every 20 atoms. A functional without exact exchange, or a high symmetry, can spread out a carrier that the real crystal traps."]}, "run_times": {"relaxation_and_ground_state": ["The learned potential PET-MAD, first guess at the structure, which DFT may not use (20 atoms): 15 s on 4 vCPUs (AMD EPYC).", "Our DFT code, r²SCAN single point, 2 runs (20 atoms): 15 s (64 k-points, light settings) and 21 s (32 k-points, spin-polarised) on 4 vCPUs (AMD EPYC).", "Our DFT code, r²SCAN single point, 9 runs: from 9 s (20 atoms, 60 k-points, spin-polarised, light settings) to 22 s (20 atoms, 300 k-points, spin-polarised) on 16 vCPUs (AMD EPYC), summing to 2.1 min.", "Our DFT code, r²SCAN relaxation (20 atoms, 120 k-points, spin-polarised, 5 steps): 28 s on 16 vCPUs (AMD EPYC).", "Our DFT code, r²SCAN single point with band energies, 3 runs (20 atoms, 300 k-points, spin-polarised): from 32 s (bands at 15 k-points) to 55 s (bands at 232 k-points) on 16 vCPUs (AMD EPYC), summing to 2.0 min.", "Our DFT code, r²SCAN single point with density of states (20 atoms, 64 k-points, 512-point k-mesh for the density of states, spin-polarised): 30 s on 16 vCPUs (AMD EPYC).", "Our DFT code, r²SCAN+SOC single point with density of states (20 atoms, 64 k-points, 512-point k-mesh for the density of states): 4.6 min on 16 vCPUs (AMD EPYC).", "Together these used 2.6 vCPU-hours."]}}